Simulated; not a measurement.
{"formula": "Cs2CuCl4", "space_group": "Pnma", "property": "relaxed structure and ground state", "method": {"name": "MS2", "program": "VASP 6.6.1", "in_general": "The crystal is relaxed with density functional theory in VASP, a plane-wave PAW code, using MS2, a meta-GGA functional, with spin. DFT starts from a learned potential's guess (PET-MAD or PET-OMat) where that lies near the starting structure, and from the starting structure too where the guess goes far. A few collinear magnetic orders are tried wherever a moment survives, and the relaxation keeps the starting symmetry unless such an order lowers it. All this is at 0 K, for perfectly ordered crystals, without zero-point energy, spin–orbit coupling, a Hubbard U or long-range dispersion forces. VASP gives the energies, forces and stresses, and our own optimiser moves the atoms and the cell, with the stress corrected for the finite cutoff. In our tests, runs on one structure settled in states up to 0.17 eV per atom apart, and volumes were up to 8% too small."}, "caution": "Some of these results are doubtful; see the notes after them.", "values": {"volume_Å3_per_atom": 33.52, "density_g_per_cm3": 3.33, "formation_energy_eV_per_atom": -1.526, "band_gap_eV": 1.28, "least_direct_gap_eV": 1.28, "magnetic_order": "antiferromagnetic", "net_spin_moment_μB_per_formula_unit": 0.0, "largest_atomic_spin_moment_μB": 0.63}, "structure": {"cell": {"a": 9.861, "b": 7.673, "c": 12.406}, "sites": [["Cs", "4c", 0.01, 0.25, 0.1726], ["Cs", "4c", 0.1321, 0.25, 0.6023], ["Cu", "4c", 0.2311, 0.25, 0.9173], ["Cl", "4c", 0.0077, 0.25, 0.8768], ["Cl", "4c", 0.3467, 0.25, 0.0743], ["Cl", "8d", 0.2106, 0.0149, 0.3589]], "relaxed_in": "MS2", "starting_structure": "a measured one from the Crystallography Open Database", "before_relaxation": {"space_group": "Pnma", "cell": {"a": 9.76, "b": 7.609, "c": 12.397}, "sites": [["Cs", "4c", 0.0056, 0.25, 0.1748], ["Cs", "4c", 0.134, 0.25, 0.6032], ["Cu", "4c", 0.2305, 0.25, 0.9181], ["Cl", "4c", 0.0054, 0.25, 0.8812], ["Cl", "4c", 0.343, 0.25, 0.0751], ["Cl", "8d", 0.2063, 0.0112, 0.3556]]}}, "measured": ["Measured at an unlisted temperature: a = 9.760 Å, b = 7.609 Å and c = 12.397 Å (McGinnety, Journal of the American Chemical Society 94, 8406, 1972; COD 4124510). The relaxed volume is 2.0% larger. In the measured cell, the relaxed fractional coordinates put every atom within 0.07 Å of its measured place."], "notes_on_the_results": {"notes": ["Relaxed Cs₂CuCl₄: space group Pnma, 28 atoms in the primitive cell, 33.52 Å³ per atom, 3.33 g/cm³", "Neighbours: Cs1 has 9 Cl at 3.48 to 3.89 Å and 1 Cu at 3.85 Å. Cs2 has 11 Cl at 3.57 to 4.08 Å and 2 Cu at 3.96 and 4.03 Å. Cu has 4 Cl (2 at 2.23 and 2 at 2.26 Å) [CuCl₄, with angles of 99, 100, 131 and 133°]. Cl1 has 1 Cu at 2.26 Å and 5 Cs at 3.62 to 3.89 Å. Cl2 has 1 Cu at 2.26 Å and 5 Cs at 3.53 to 3.86 Å. Cl3 has 1 Cu at 2.23 Å and 5 Cs at 3.48 to 4.08 Å.", "DFT ends in this structure both from the starting structure and from a learned potential's guess.", "Formation energy: −1.526 eV per atom, from bcc Cs (space group Im-3m), fcc Cu (space group Fm-3m) and Cl₂ molecules.", "Magnetism: undecided, since the lowest states are too close to rank with confidence. One has a net moment of 1.0 μB per formula unit, and the results here are for another, which is antiferromagnetic, with no net moment. Spins are opposed in all of the Cu–Cu pairs at 6.30 Å and in none at 6.44 Å. The spins form alternating (010) layers, 3.8 Å apart. The moments within atomic spheres, whose radii are about 0.4 of each atom's shortest bond and so grow with it, are Cu ±0.63, Cl1 ±0.06, Cl2 ±0.06, Cl3 ±0.06 μB. With these spins parallel, the net moment is 1.00 μB per formula unit, which counts the spin outside the spheres too.", "This is the lowest state found from ten collinear starts. On the structure relaxed from parallel spins, rougher runs with fewer k-points give the states these energies in meV per Cu, by the share of Cu–Cu pairs that are opposed: half at 6.30 Å and half at 6.44 Å, −1.3; half at 6.30 Å and all at 6.44 Å, −1.0; half at 6.30 Å and none at 6.44 Å, −1.0; all at 6.30 Å and half at 6.44 Å, −0.8; this order (all at 6.30 Å and none at 6.44 Å), −0.3; parallel, 0. With the full k-points, and relaxed only where that promised a gain, this state lies 0.3 meV per Cu below parallel spins. Relaxing this order promised next to no gain, so its structure is the one to which the parallel start relaxed. The order that is lowest in the list has no final run to set against this one, so the pattern of the opposed spins is in doubt. The gap depends on the order: in MS2 and on the same k-points, the other state, with a net moment of 1.0 μB per formula unit, has a gap that is 0.07 eV narrower. In the rougher runs, an opposed order at −1.0 meV per Cu has a gap in MS2 that is 0.16 eV wider than parallel spins'. The list leaves out further states, from −0.7 up.", "Band gap (MS2): 1.28 eV, direct, at Γ."], "on_the_method": {"caveats": ["Relaxing this order promised next to no gain, so its structure is the one to which the parallel start relaxed. The order that is lowest in the list has no final run to set against this one, so the pattern of the opposed spins is in doubt."]}}, "run_times": {"this_calculation": ["The learned potential PET-MAD, first guess at the structure, which DFT may not use (28 atoms): 10 s on 4 vCPUs (AMD EPYC).", "VASP, MS2 single point, 15 runs (spin-polarised): from 6.4 min (28 atoms, 8 k-points, light settings) to 37 min (56 atoms, 4 k-points, light settings) on 16 vCPUs, summing to 4.9 h.", "VASP, MS2 single point (28 atoms, 8 k-points, light settings): 10 min on 4 vCPUs (AMD EPYC).", "The learned potential PET-OMat, finite-difference Hessian to precondition DFT's relaxation, 2 runs (28 atoms): 12 s each on 4 vCPUs (AMD EPYC).", "VASP, MS2 relaxation, 2 runs (28 atoms, spin-polarised): 23 min (4 k-points, 3 steps) and 76 min (12 k-points, 7 steps) on 32 vCPUs (AMD EPYC).", "VASP, MS2 single point, out of memory, 2 runs (56 atoms, 16 k-points, spin-polarised): 52 to 54 min each on 32 vCPUs (AMD EPYC).", "VASP, check of an input that wasn't run, unfinished: 3 s on 32 vCPUs (AMD EPYC).", "VASP, MS2 single point with band energies (28 atoms, 32 k-points, bands at 51 k-points, spin-polarised): 59 min on 32 vCPUs (AMD EPYC).", "Together these used 221 vCPU-hours."]}}